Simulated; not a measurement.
{"formula": "YSe2", "space_group": "P2_1/c", "property": "band gap under pressure", "method": {"name": "r²SCAN, from cells of slightly less and more volume with the shape and atoms relaxed, at 0 K", "program": "dft", "known_error": "In our tests of r²SCAN on nine mostly stiff crystals without moments, the gap's dE/d ln V was on average 1.0 eV from the measured one and its dE/dP 7 meV per GPa, though a soft crystal's error per GPa can be many times that."}, "caution": "The crystal's structure or ground state is in some doubt; see the notes after the results.", "values": {"gap_slope_with_pressure_meV_per_GPa": -62.1, "gap_slope_with_log_volume_eV": 4.59, "least_direct_gap_slope_with_log_volume_eV": 2.82, "hydrostatic_bulk_modulus_GPa": 74.0}, "structure": {"cell": {"a": 8.275, "b": 4.084, "c": 8.26, "beta": 90.18}, "sites": [["Y", "4e", 0.2256, 0.221, 0.3733], ["Se", "4e", 0.1299, 0.742, 0.1255], ["Se", "4e", 0.4973, 0.6867, 0.3807]], "relaxed_in": "r²SCAN", "starting_structure": "a calculated one from the Alexandria database"}, "ground_state": {"method": "r²SCAN", "program": "dft", "energy_above_hull_meV_per_atom": 23, "band_gap_eV": 0.29, "magnetic_order": "none"}, "notes_on_the_results": {"notes": ["With 1% less and more volume (steps of 0.01 in ln V), and the shape and atoms relaxed, the pressure changes by +0.76 and −0.72 GPa, which is a bulk modulus of 74.0 GPa. Each 1% of volume changes a by 0.29%, b by 0.35% and c by 0.36%, and the angles too.", "The r²SCAN gap changes by −46 meV when squeezed and by +46 meV when stretched, so dE/d ln V is 4.59 eV and dE/dP is −62.1 meV per GPa.", "The least direct gap changes by −29 meV when squeezed and by +28 meV when stretched, so its dE/d ln V is 2.82 eV and its dE/dP is −38.1 meV per GPa.", "The remaining notes are on the crystal's structure and ground state.", "In r²SCAN, a gap as narrow as this crystal's is often half the real one, or less."]}, "run_times": {"this_property": ["r²SCAN relaxation in a fixed cell, 7 runs (12 atoms, 150 k-points): from 10 s (1 step) to 48 s (4 steps) on 16 vCPUs, summing to 2.4 min.", "r²SCAN single point with band energies, 3 runs (12 atoms, 80 k-points, bands at 139 k-points): 9 to 12 s each on 16 vCPUs (AMD EPYC), summing to 32 s.", "Together these used 47 vCPU-minutes."]}}